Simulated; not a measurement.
{"formula": "MgS", "space_group": "Fm-3m", "property": "the optical frequencies, with the atoms that move in each", "method": {"name": "lattice dynamics at Γ, starting from the crystal as relaxed in rev-vdW-DF2", "program": "VASP 6.6.1", "run_in": "rev-vdW-DF2", "as_run": ["VASP calculated the vibrations at Γ from displacements in rev-vdW-DF2, for the relaxed crystal."], "in_general": "The harmonic frequencies at the zone centre of the primitive cell are calculated in the ground state's own method and magnetic order, for a metal or an insulator. They leave out the longitudinal shift, anharmonicity and the rest of the zone, so they can't show that a crystal is stable. Against 15 or more crystals' measurements, r²SCAN's and HSE06's highest frequency was typically 2 or 3% off, more if soft. Our DFT code gives the force constants, or VASP the forces on displaced atoms, from which our own scripts take them. The scripts impose the crystal's symmetry and the acoustic sum rule, and find the modes."}, "notes": ["VASP calculated the vibrations at Γ from displacements in rev-vdW-DF2, for the relaxed crystal."], "values": {"lowest_optical_vibration_at_Γ_in_cm⁻¹": 234, "highest_vibration_at_Γ_without_the_longitudinal_shift_in_cm⁻¹": 234}, "structure": {"cell": {"a": 5.208}, "sites": [["Mg", "4a", 0, 0, 0], ["S", "4b", 0.5, 0.5, 0.5]], "relaxed_in": "rev-vdW-DF2", "starting_structure": "a measured one from the Crystallography Open Database"}, "notes_on_the_results": {"notes": ["Optical vibrations at Γ in cm⁻¹: 234 (×3). Its kinetic energy is 57% Mg and 43% S. In a polar crystal these are the transverse frequencies.", "Each element's frequency in cm⁻¹, if one of its atoms moved in every primitive cell, all in step, with the other atoms held, as a root mean square over sites and directions: Mg 176 and S 154. That leaves out the forces between an atom and its own copies, the nearest 3.7 Å away, so an atom that moved alone could be far faster. The root mean square of all the frequencies at Γ, with the three acoustic ones as zero, is 165 cm⁻¹."]}, "run_times": {"this_calculation": ["VASP, rev-vdW-DF2 forces in one displaced cell for Γ phonons, 2 runs (2 atoms, 6×6×6 k-mesh): 16 to 25 s each on 16 vCPUs."]}}